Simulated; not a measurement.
{"formula": "CrB", "space_group": "I4_1/amd", "property": "a calculation that gave no result", "of": {"calculation": "the vibrations' shifts with pressure"}, "method": {"name": "the vibrations' shifts with pressure, for the crystal as relaxed in r²SCAN", "program": "dft"}, "caution": "The crystal's structure or ground state is in some doubt; see the notes after the results.", "structure": {"origin_choice": 2, "cell": {"a": 2.907, "c": 15.594}, "sites": [["Cr", "8e", 0, 0.25, 0.0724], ["B", "8e", 0, 0.25, 0.2174]], "relaxed_in": "r²SCAN", "starting_structure": "a calculated one from the Materials Project"}, "ground_state": {"method": "r²SCAN", "program": "dft", "energy_above_hull_meV_per_atom": 0, "magnetic_order": "antiferromagnetic", "kind_of_order_is_decided_in_this_method": false}, "notes_on_the_results": {"notes": ["The force constants of the relaxed, squeezed and stretched cells couldn't all be had. The electrons, or their response, did not reach self-consistency.", "The remaining notes are on the crystal's structure and ground state.", "The magnetic order is undecided, since the lowest states are too close to rank with confidence. DFT often gives a metal weak moments that the real one lacks, so this one's may not be real."]}, "run_times": {"this_calculation": ["r²SCAN relaxation in a fixed cell, 8 runs (16 atoms, 672 k-points, spin-polarised): from 19 s (1 step) to 52 s (4 steps) on 16 vCPUs (AMD EPYC), summing to 4.3 min.", "r²SCAN finite-difference Γ-point phonons with their ground state, with its SCF unconverged, 2 runs (16 atoms, 672 k-points, spin-polarised): 22 to 44 min each on 16 vCPUs (AMD EPYC).", "Together these used 19 vCPU-hours."]}}